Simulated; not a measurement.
{"formula": "Cu2AgAu2Zn2", "space_group": "C2/m", "property": "electric field gradients and quadrupole couplings", "method": {"name": "r²SCAN", "program": "dft", "known_error": "These runs use's own PAW data, which differ from the ground state's."}, "notes": ["The gradients are for atoms at rest. Vzz is the tensor's principal value of largest size. A coupling is the size of eQVzz/h, for the isotope's tabulated quadrupole moment Q (Stone, IAEA, INDC(NDS)-0833, 2021).", "Spin–orbit coupling is left out, which can move the gradients at and beside Au. In our tests it moved some heavy elements' by next to nothing, and Bi's in Bi₂Se₃ by over half."], "caution": "Some of these results are doubtful; see the notes after them.", "structure": {"cell": {"a": 8.76, "b": 3.78, "c": 6.296, "beta": 96.86}, "sites": [["Cu", "4i", 0.1313, 0, 0.4302], ["Ag", "2a", 0, 0, 0], ["Au", "4i", 0.2814, 0, 0.8238], ["Zn", "4i", 0.425, 0, 0.3046]], "relaxed_in": "r²SCAN", "starting_structure": "a calculated one from the Alexandria database"}, "values": {"sites": {"Cu": {"Vzz_1e21_V_per_m2": -1.39, "asymmetry": 0.31, "isotope": "63Cu", "quadrupole_coupling_size_MHz": 7.38, "highest_NQR_line_MHz": 3.75}, "Ag": {"Vzz_1e21_V_per_m2": -4.57, "asymmetry": 0.11}, "Au": {"Vzz_1e21_V_per_m2": -0.93, "asymmetry": 0.73, "Vzz_axis": "at 46° to its shortest bond (to Cu)", "isotope": "197Au", "quadrupole_coupling_size_MHz": 12.4, "highest_NQR_line_MHz": 6.71}, "Zn": {"Vzz_1e21_V_per_m2": 2.51, "asymmetry": 0.18, "isotope": "67Zn", "quadrupole_coupling_size_MHz": 7.41, "highest_NQR_line_MHz": 2.21}}}, "ground_state": {"method": "r²SCAN", "program": "dft", "energy_above_hull_meV_per_atom": 41, "magnetic_order": "none"}, "notes_on_the_results": {"notes": ["At Au, a coarser mesh of k-points changes the gradient by 20%.", "By Löwdin's projections in the DFT code, Au's d orbitals hold 9.78 electrons, and dxy + dx²−y² − (dxz + dyz)/2 − dz² is 0.00, with z along the axis of Vzz. These counts move charge from anions to cations, so they compare only between sites with like neighbours, and to about 0.03 electron. A positive imbalance makes Vzz more positive, but uneven p orbitals, which aren't counted, often outweigh it.", "The gradient at Au is less sure than the known error says. Those of linear gold(I) were 11 to 38% too small, and those of square-planar gold(III) up to 1.9 mm/s off, most of all where the measured one is near zero.", "At Cu, Ag and Zn, a coarser mesh of k-points may change the gradient by up to a quarter, or by 0.04 × 10²¹ V/m² where it is small."]}, "run_times": {"this_property": ["r²SCAN single point with electric field gradients (7 atoms, 4,032 k-points): 77 s on 16 vCPUs (Intel Xeon).", "r²SCAN single point with electric field gradients on a coarser k-mesh as a check (7 atoms, 1,920 k-points): 1.7 min on 4 vCPUs (Intel Xeon).", "r²SCAN single point (7 atoms, 864 k-points): 50 s on 4 vCPUs (AMD EPYC).", "Together these used 31 vCPU-minutes."]}}